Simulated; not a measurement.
{"fragment": "CH2C(CH)CH2O", "formula": "C4H5O", "face": "Ru(10-15)", "about": "Part of a network of reactions for the thermal atomic layer deposition of Ru on itself. The slab was cut from the crystal at rev-vdW-DF2's lattice (a = 2.711, c = 4.276 Å), and is 7.2 Å thick, with its lowest 50% of atoms held. It has narrow (0001) terraces, between steps of both close-packed sorts. In rev-vdW-DF2's tests of this slab with Cl, CO and an adatom, a finer k-mesh than the energies' moved an energy of adsorption by up to 0.01 eV (0.6%), a wider cell (where the site was the same) by 0.01 eV (0.6%), and more held layers by 0.13 eV (7.0%), where the percentages are of those energies' mean size.", "method": "Plane-wave PAW DFT. rev-vdW-DF2 made the structures and vibrations, from starts that learned potentials proposed, and r²SCAN+rVV10, optB88-vdW and RPBE are single points on those structures. optB88-vdW is close kin to rev-vdW-DF2, so their agreement shows little, and RPBE has no dispersion, so it binds large fragments too weakly. A star marks what is adsorbed. Each fragment is alone in its cell on a clean face, where a film that grows is crowded and rough. Energies are electronic, with no zero-point energy unless they say so. The slab is Ru80, with its lowest 40 atoms held, in a cell of 1.35 nm² by 25 Å, with a dipole correction. Its k-mesh is 2×2 shifted for structures and 3×3 for energies, which are extrapolated from a Gaussian smearing of 0.2 eV. Each energy had a search for lower electronic states. rev-vdW-DF2's also tested for a magnet, and the other methods have spin only where it found one. Free molecules and solids were relaxed in rev-vdW-DF2 too, in cells and meshes of their own, and each method has one cutoff for them and the slab. Atoms count as bonded within 1.22 times the sum of their covalent radii plus 0.1 Å, and hollows of different stacking aren't told apart. Wavenumbers are with the slab held still, so by the reduced mass the stretch of a bond to one of its atoms is too low, by up to about half where that atom is much the lighter.", "search": "The learned potential PET-MAD relaxed 112 starts, which were made by docking it at random sites. It then tried 96 changes to the lowest. Another learned potential relaxed 144 more starts. DFT relaxed 5 of the proposed structures.", "known_errors": ["Against 9 binding energies of H, O and small molecules on Ru, Rh and Ir, derived from measurements, the mean absolute error was 0.33 eV (29% of the mean size) in rev-vdW-DF2, 0.49 (43%) in r²SCAN+rVV10, 0.33 (29%) in optB88-vdW and 0.29 (25%) in RPBE. In rev-vdW-DF2, all of them were too strong. RPBE's error is mostly that of NH₃ and two alkanes, which it binds too weakly or not at all. In rev-vdW-DF2, 7 differences between them of over 0.2 eV (0.61 on average) were 25% off, and 100% had the right sign. So rev-vdW-DF2 missed our pass mark (0.2 eV and 25%, with differences under 50% off and 85% right in sign). Trends between faces are barely tested. No measured case had a halogen, a precursor or a large ligand, or was on Mo or a compound.", "A random 75 early fragments were searched again, about three times as hard and from another seed. In rev-vdW-DF2 that found a state over 0.1 eV lower (3% of a mean formation energy) in 6 of them, by at most 0.8 eV. The larger ones among them had had about 50 to 65 starts on PET-MAD, where later ones have 112."], "first_starts_that_became_something_else_on_PET-MAD": {"CH2C(CH)CHO* + H*": 8, "cyclo[C(CH)CH2OCH2]*": 2, "CHCH2CCH2O*": 1, "CH2C(CH)CO* + 2 H*": 1, "others": 2}, "formation_energy_eV": {"reaction": "4 CH4(g) + H2O(g) → CH2C(CH)CH2O* + 6.5 H2(g)", "rev-vdW-DF2": 2.88, "r²SCAN+rVV10": 3.13, "optB88-vdW": 2.96, "RPBE": 4.94, "range": "2.06 eV, 59% of their mean size (0.25 eV without RPBE)", "signs": "agree"}, "in_rev-vdW-DF2": {"bonded": "C to 3 Ru; H to 1 Ru; C to 1 Ru; C to 2 Ru; O to 2 Ru", "bonds_to_the_slab_Å": {"C1–Ru(s)": [2.06, 2.19, 2.29], "H2–Ru(s)": [1.91], "C3–Ru(s)": [2.39], "C4–Ru(s)": [2.27, 2.35], "O10–Ru(s)": [2.07, 2.19]}, "own_bonds_Å": {"C1–H2": 1.18, "C1–C3": 1.44, "C3–C4": 1.46, "C3–C7": 1.53, "C7–O10": 1.44}, "bader_charge_e": -1.1, "bader_charges_e": {"C1": -0.4, "C3": -0.07, "C4": -0.26, "C7": 0.48, "O10": -0.97}, "work_function_eV": {"clean": 4.87, "with_it": 4.58}, "d_band_centre_of_the_bonded_atoms_when_clean_eV": -1.43, "largest_move_of_a_slab_atom_Å": 0.1, "wavenumbers_cm-1": "130 178 199 236 270 308 376 377 439 539 600 641 718 819 916 940 951 1006 1145 1176 1271 1300 1320 1362 1426 2170 2681 2899 2958 3015", "poses_and_their_eV_above_it_on_the_structures_mesh": [["C to 3 Ru; H to 1 Ru; C to 1 Ru; C to 2 Ru; O to 2 Ru", 0.0], ["C to 2 Ru; C to 1 Ru (×2); O to 2 Ru", 0.08], ["C to 3 Ru; H to 1 Ru; C to 1 Ru (×2); O to 2 Ru", 0.1], ["C to 2 Ru; C to 1 Ru (×2); O to 2 Ru", 0.21], ["C to 3 Ru; C to 1 Ru; C to 2 Ru; O to 1 Ru", 0.21]], "structure_Å": "C1 0.00 0.00 0.49; H2 -0.50 -0.95 0.97; C3 1.26 0.15 1.17; C4 2.00 1.39 1.37; H5 1.36 2.30 1.20; H6 2.56 1.44 2.32; C7 1.80 -1.04 1.96; H8 1.81 -0.82 3.05; H9 1.19 -1.94 1.79; O10 3.16 -1.27 1.55; Ru(s) 0.99 -0.05 -1.46; Ru(s) -1.33 1.07 -0.67; Ru(s) -1.09 -1.62 -0.73; Ru(s) 3.31 0.22 -0.06; Ru(s) 2.99 2.92 -0.10; Ru(s) 3.58 -2.44 -0.10"}, "run_times": ["a search for a fragment's poses with the learned potential PET-MAD (90 atoms): 550 s on 16 vCPUs (AMD EPYC).", "relaxations with a learned potential, and not DFT (90 atoms): 22 s on one shared H100.", "rev-vdW-DF2 relaxation of a slab, 6 runs (80 to 90 atoms): 45 to 796 s each on 16 vCPUs (AMD EPYC, Intel Xeon).", "rev-vdW-DF2 single point on a slab, with a search for lower electronic states, 4 runs (80 to 90 atoms): 31 to 1,491 s each on 16 vCPUs (AMD EPYC, Intel Xeon).", "r²SCAN+rVV10 single point on a slab, with a search for lower electronic states, 2 runs (80 to 90 atoms): 170 to 261 s each on 16 vCPUs (AMD EPYC).", "optB88-vdW single point on a slab, with a search for lower electronic states, 2 runs (80 to 90 atoms): 45 to 82 s each on 16 vCPUs (AMD EPYC).", "RPBE single point on a slab, with a search for lower electronic states, 2 runs (80 to 90 atoms): 39 to 177 s each on 16 vCPUs (AMD EPYC, Intel Xeon).", "rev-vdW-DF2 force constants of an adsorbate by finite differences in the DFT code, 2 runs (90 atoms): 1,067 to 1,081 s each on 16 vCPUs (AMD EPYC)."]}